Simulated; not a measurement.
{"formula": "Zn3BeSe4", "space_group": "I-42m", "property": "point defect", "of": {"defect": "Li on Be's site"}, "method": {"name": "HSE06 supercell at one k-point, with the atoms held where r²SCAN left them after a search in PBEsol, and corrected for its size", "program": "VASP 6.6.1, with our DFT code for the band gap and the permittivities, and pydefect 0.10.1 for the correction"}, "notes": ["Charges from +1 to −1 were calculated, in a supercell of 48 atoms whose images lie 10.4 Å apart. There, at one mean-value k-point, away from Γ, VASP relaxed eight defect structures with PBEsol, and then, with r²SCAN, the best at each charge that the defect held. A relaxation stops, often at its first step in the second functional, once it is predicted to gain under 4 meV more in the first or 8 meV in the second, and that gain is counted. One that runs out of steps may have up to 50 meV left. The size correction (after Kumagai and Oba) uses a static permittivity of 9.0 to 9.1 by axis.", "Only the nearest neighbours are listed, so longer bonds may be left out.", "The remaining notes are on the crystal's structure and ground state.", "The gap in r²SCAN is typically 20 to 30% too narrow, by our tests."], "caution": "Some of these results are doubtful; see the notes after them.", "structure": {"cell": {"a": 5.542, "c": 11.049}, "sites": [["Zn", "2a", 0, 0, 0], ["Zn", "4d", 0, 0.5, 0.25], ["Be", "2b", 0, 0, 0.5], ["Se", "8i", 0.2342, 0.2342, 0.3815]], "relaxed_in": "r²SCAN", "starting_structure": "a calculated one from the Alexandria database"}, "values": {"host_band_gap_eV": 2.98, "stable_charges": [0, -1], "transition_levels": [{"charges": "0/-1", "above_valence_band_eV": null, "below_conduction_band_eV": null}]}, "ground_state": {"method": "r²SCAN", "program": "our DFT code", "energy_above_hull_meV_per_atom": 10, "magnetic_order": "none"}, "notes_on_the_results": {"notes": ["VASP then ran HSE06 on two of the defect's structures and on the perfect cell, with the atoms held. Those are the states that were stable in r²SCAN or might become so, and the hybrid hasn't tested any other charge. The valence-band top is the perfect cell's highest level, moved by r²SCAN's step from its k-point to the true top, and the gap of 3.0 eV is HSE06's by our DFT code.", "A carrier is widely spread in the hybrid. In so small a cell its exchange with itself and the size correction then make its level too deep, so that isn't settled. In our tests such acceptors came out 0.15 to 0.35 eV deeper than measured.", "As the Fermi level rises through the gap, the defect's charge goes from 0 to −1. (0/−1) isn't settled, and came out 0.31 eV above the valence-band top and 2.67 eV below the conduction-band bottom. No positive state was found to be stable in the gap.", "Counting from the valence-band top, the study from r²SCAN's energies, in the same gap, has (0/−1) at 0.19 eV.", "At a charge of −1, it has 4 Se at 2.42 Å, where Be had 4 Se at 2.25 Å. At a charge of 0, with one unpaired electron, it has 4 Se at 2.41 to 2.45 Å, where Be had 4 Se at 2.25 Å.", "At a charge of 0 a carrier has a wide orbital, which in so small a cell gains up to 0.13 eV too much by exchange with itself, so it may be bound that much less.", "HSE06 often makes so wide a gap too narrow, by a few tenths of an eV or, in the widest, by over 2 eV, so levels may lie further from one edge or both than is given, and one just inside the true gap may be missed."], "on_the_method": {"known_error": "Only two deep acceptors' levels were checked, which were 0.06 and 0.13 eV deeper than measured."}}, "run_times": {"this_property": ["Our DFT code, r²SCAN single point (8 atoms, 75 k-points): 7 s on 4 vCPUs (AMD EPYC).", "Our DFT code, HSE06 single point (8 atoms, 75 k-points): 23 s on 16 vCPUs (AMD EPYC).", "Our DFT code, r²SCAN single point with band energies (8 atoms, 147 k-points, bands at 4 k-points): 8 s on 4 vCPUs (AMD EPYC).", "Our DFT code, r²SCAN DFPT Γ-point phonons, permittivity and Born charges with their ground state (8 atoms, 5×5×5 k-mesh, further k-points of its own for the field's response): 26 s on 16 vCPUs (AMD EPYC).", "pydefect, finite-size charge corrections, 8 runs: 1 to 3 s each on 4 vCPUs (AMD EPYC), summing to 16 s.", "Its runs, timed or not, include those on the perfect crystal, and the semilocal search for the defect's structures."]}}